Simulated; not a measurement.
{"formula": "Ca3Ag4", "space_group": "R-3", "property": "electric field gradients and quadrupole couplings", "method": {"name": "r²SCAN", "program": "dft", "known_error": "In our tests on 74 crystals, 83 quadrupole couplings of various elements lay typically 10% from the measured ones, and within 25% four times in five, though small ones can be far off."}, "notes": ["The gradients are for atoms at rest. Vzz is the tensor's principal value of largest size. A coupling is the size of eQVzz/h, for the isotope's tabulated quadrupole moment Q (Stone, IAEA, INDC(NDS)-0833, 2021). A site's number counts its element's sites in the structure's order."], "caution": "Some of these results are doubtful; see the notes after them.", "structure": {"cell": {"a": 14.088, "c": 5.949}, "sites": [["Ca", "18f", 0.0462, 0.2102, 0.2367], ["Ag", "3a", 0, 0, 0], ["Ag", "3b", 0, 0, 0.5], ["Ag", "18f", 0.0571, 0.2811, 0.7276]], "relaxed_in": "r²SCAN", "starting_structure": "a calculated one, made by putting other elements into a structure from the Materials Project or the Crystallography Open Database and relaxing it with the learned potential PET-OMat"}, "values": {"sites": {"Ca": {"Vzz_1e21_V_per_m2": -0.85, "asymmetry": 0.62, "Vzz_axis": "at 27° to its shortest bond (to Ag)", "isotope": "43Ca", "quadrupole_coupling_size_MHz": 0.835, "highest_NQR_line_MHz": 0.172}, "Ag1": {"Vzz_1e21_V_per_m2": -10.3, "asymmetry": 0.0}, "Ag2": {"Vzz_1e21_V_per_m2": -9.14, "asymmetry": 0.0}, "Ag3": {"Vzz_1e21_V_per_m2": 5.94, "asymmetry": 0.56}}}, "ground_state": {"method": "r²SCAN", "program": "dft", "energy_above_hull_meV_per_atom": 32, "magnetic_order": "none"}, "notes_on_the_results": {"notes": ["At Ag1, Ag2 and Ag3, a coarser mesh of k-points may change the gradient by up to a quarter, or by 0.04 × 10²¹ V/m² where it is small."]}, "run_times": {"this_property": ["r²SCAN single point with electric field gradients, 2 runs (14 atoms): 13 s (320 k-points) and 22 s (625 k-points) on 16 vCPUs."]}}